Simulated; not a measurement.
{"formula": "Ag3CuIn4Te8", "space_group": "P-4", "property": "surface energy and band edges", "of": {"face": "(0 0 1)", "terminations": ["AgIn, with 2 Te at 1.62 Å, AgIn at 3.26 Å, 2 Te at 4.88 Å and CuIn at 6.37 Å beneath it as cut", "2 Te, with AgIn at 1.63 Å, 2 Te at 3.26 Å and CuIn at 4.74 Å beneath it as cut"]}, "method": {"name": "r²SCAN+rVV10 on a slab", "program": "dft"}, "notes": ["Those differ slightly, which adds to the error of any difference between the runs, and can by itself fail a check.", "The cut breaks 4.9 Ag–Te (2.76 Å) and 4.9 In–Te (2.81 Å) bonds per nm², for the two new faces together.", "The slab's two sides differ, so its energy and stress are their means, and any pair of numbers is in the order of the terminations.", "The slab is bare and stoichiometric. A learned potential (PET-OMat) chose its cut.", "The values leave out spin–orbit coupling.", "The remaining notes are on the crystal's structure and ground state.", "The ground state's two gaps alone don't show whether spin–orbit coupling has inverted the bands.", "r²SCAN+rVV10 puts Cu's and Ag's filled d levels too high, so such a compound's gap is typically 0.6 to 1.1 eV too narrow, and can close.", "With spin–orbit coupling a gap in r²SCAN+rVV10 is usually too narrow, unless the bands are inverted, so it needn't be nearer the real one than the gap without."], "caution": "Some of these results are doubtful; see the notes after them.", "values": {"mean_surface_energy_J_per_m2": null, "ionisation_energy_eV": null, "electron_affinity_eV": null}, "structure": {"cell": {"a": 6.39, "c": 12.734}, "sites": [["Ag", "1a", 0, 0, 0], ["Ag", "2g", 0, 0.5, 0.2578], ["Cu", "1d", 0.5, 0.5, 0.5], ["In", "1b", 0, 0, 0.5], ["In", "1c", 0.5, 0.5, 0], ["In", "2g", 0, 0.5, 0.7464], ["Te", "4h", 0.2424, 0.2506, 0.1276], ["Te", "4h", 0.2641, 0.7336, 0.3834]], "relaxed_in": "r²SCAN+rVV10", "starting_structure": "a calculated one from the Materials Project", "slab": {"atoms": 32, "thickness_A": 25.5, "surface_cell": {"a": 6.39, "b": 6.39, "gamma": 90.0}}}, "ground_state": {"method": "r²SCAN+rVV10", "program": "dft", "energy_above_hull_meV_per_atom": 5, "magnetic_order": "none"}, "notes_on_the_results": {"notes": ["As cut, the slab has an electric field inside, from a polar cut or from charge that passes between its sides, and it wasn't relaxed. Another termination of this face needn't have one. Such a field tilts a slab's levels, and makes its energy depend on its thickness. So its figures are unreliable, and none is given as a value."], "on_the_method": {"known_error": "None applies, since it gives no value."}}, "run_times": {"this_property": ["The learned potential PET-OMat, first guess at the structure, which DFT may not use (16 atoms): 9 s on 4 vCPUs (AMD EPYC).", "The learned potential PET-OMat, screening and relaxations of candidate slabs, 3 runs (at most 128 atoms): from 68 s (1 face) to 8.3 min (13 faces) on 16 vCPUs (AMD EPYC), summing to 11 min.", "r²SCAN+rVV10 single point, 34 runs: from 19 s (16 atoms, 75 k-points) to 11 min (160 atoms, 6 k-points, cell with vacuum) on 16 vCPUs (Intel Xeon), summing to 95 min.", "r²SCAN+rVV10 single point (160 atoms, 15 k-points, cell with vacuum): 21 min on 32 vCPUs (Intel Xeon).", "r²SCAN+rVV10 single point (16 atoms, 60 k-points): 99 s on 4 vCPUs (Intel Xeon).", "r²SCAN+rVV10 relaxation in a fixed cell, 12 runs (cell with vacuum): from 72 s (32 atoms, 8 k-points, 5 steps) to 13 min (160 atoms, 4 k-points, 7 steps) on 16 vCPUs (Intel Xeon), summing to 51 min.", "r²SCAN+rVV10 single point with band energies, 6 runs: from 7 s (16 atoms, 75 k-points, bands at 1 k-point) to 6.2 min (64 atoms, 15 k-points, bands at 17 k-points, cell with vacuum) on 16 vCPUs, summing to 21 min.", "r²SCAN+rVV10 single point with band energies (16 atoms, 54 k-points, bands at 1 k-point): 43 s on 4 vCPUs (Intel Xeon).", "r²SCAN+rVV10 single point with band energies (160 atoms, 6 k-points, bands at 10 k-points, cell with vacuum): 15 min on 32 vCPUs (Intel Xeon).", "HSE06 single point (16 atoms, 54 k-points): 29 s on 32 vCPUs (AMD EPYC).", "HSE06 single point (16 atoms, 54 k-points): 3.2 min on 32 vCPUs (AMD EPYC).", "HSE06 single point, 5 runs (cell with vacuum): from 2.9 min (32 atoms, 6 k-points) to 5.7 min (48 atoms, 4 k-points) on 16 vCPUs (Intel Xeon), summing to 20 min.", "Together these used 74 vCPU-hours.", "These runs were for 7 cuts of its faces together."]}}